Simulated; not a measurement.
{"formula": "Zr2V4Zn3C3", "space_group": "C2/c", "property": "relaxed structure and formation energy", "method": {"name": "r²SCAN", "program": "dft", "known_error": "On alloys and other crystals with few anions or none in our tests, it missed measured formation enthalpies by 0.05 eV per atom and volumes by 1.5% on average. Its competing phases and elements may have used any of our builds. Put on one zero, their energies agreed within 0.13 meV per atom in nine of ten, but about one magnetic run in fifty ended in another state."}, "notes": ["A learned potential took the relaxation's first steps, and DFT finished it. No distortion of lower symmetry was looked for, except any that an order of spins or orbitals brings, so the crystal may be unstable against one.", "The hull is built from a list of measured and predicted phases of these elements, in the same method. Most of those were relaxed by a learned potential and then loosely by DFT, which in a few left the potential's cell as it was.", "In our tests the cohesive energies of 22 transition metals missed by 0.4 eV per atom on average, and a compound carries its elements' errors in proportion.", "The states at the Fermi level are averaged over about 0.1 eV.", "A label such as V1 counts that element's sites, in the structure's order.", "Our list of phases has no other structure of this formula, so none was compared."], "caution": "Some of these results are doubtful; see the notes after them.", "values": {"formation_energy_eV_per_atom": -0.607, "energy_above_hull_meV_per_atom": 0, "cohesive_energy_eV_per_atom": 5.38, "band_gap_eV": 0.0, "states_at_fermi_level_per_eV_per_atom": 0.45, "unenhanced_sommerfeld_coefficient_mJ_per_K2_per_mol_of_atoms": 1.06, "density_g_per_cm3": 6.62, "volume_Å3_per_atom": 12.92, "magnetic_order": "ferromagnetic", "kind_of_order_is_decided_in_this_method": false, "net_moment_μB_per_formula_unit": 0.92, "dimensions_of_bonding": 3, "is_polar": false, "nearest_neighbours_Å": {"V–C": 1.99, "Zr–C": 2.32, "Zn–Zn": 2.62}, "neighbours": {"Zr": "3 C at 2.32 Å, 8 V at 2.98 to 3.10 Å, 6 Zn at 3.09 to 3.26 Å and 2 Zr at 3.42 and 3.56 Å", "V1 and V2": "3 C at 1.99 to 2.02 Å, 5 V at 2.69 to 3.07 Å, 3 Zn at 2.71 to 2.75 Å and 4 Zr at 2.98 to 3.10 Å", "Zn1 and Zn2": "4 Zn at 2.62 Å, 4 V at 2.71 to 2.75 Å and 4 Zr at 3.09 to 3.26 Å", "C1 and C2": "4 V at 1.99 to 2.02 Å and 2 Zr at 2.32 Å [CV₄Zr₂ octahedron, angles 84 to 100°]"}, "lowest_mixture_of_other_formulas": [{"formula": "V2C", "space_group": "Pnma", "share_of_atoms": 0.5, "formation_energy_eV_per_atom": -0.572, "structure_is_by_analogy": true}, {"formula": "Zr6Zn23C", "space_group": "Fm-3m", "share_of_atoms": 0.261, "formation_energy_eV_per_atom": -0.362, "structure_is_by_analogy": true}, {"formula": "Zr6C5", "space_group": "C2/m", "share_of_atoms": 0.164, "formation_energy_eV_per_atom": -0.975, "structure_is_from": "Alexandria"}, {"formula": "ZrZn2", "space_group": "Fd-3m", "share_of_atoms": 0.075, "formation_energy_eV_per_atom": -0.374, "structure_is_from": "the Materials Project"}], "energy_above_that_mixture_meV_per_atom": -38}, "structure": {"cell": {"a": 9.068, "b": 5.227, "c": 13.434, "beta": 103.17}, "sites": [["Zr", "8f", 0.0413, 0.0801, 0.8859], ["V", "8f", 0.1093, 0.4065, 0.0766], ["V", "8f", 0.229, 0.4215, 0.4234], ["Zn", "4e", 0, 0.4282, 0.25], ["Zn", "8f", 0.2452, 0.1602, 0.2519], ["C", "4c", 0.25, 0.25, 0], ["C", "8f", 0.086, 0.2583, 0.4999]], "relaxed_in": "r²SCAN", "before_relaxation": {"source": "a calculated one from the Open Quantum Materials Database", "space_group": "C2/c", "cell": {"a": 9.12, "b": 5.252, "c": 13.506, "beta": 103.31}, "sites": [["Zr", "8f", 0.0414, 0.0799, 0.8873], ["V", "8f", 0.1094, 0.4066, 0.0764], ["V", "8f", 0.2287, 0.4213, 0.4236], ["Zn", "4e", 0, 0.4295, 0.25], ["Zn", "8f", 0.2444, 0.1589, 0.2519], ["C", "4c", 0.25, 0.25, 0], ["C", "8f", 0.086, 0.2579, 0.5]]}}, "notes_on_the_results": {"notes": ["Through its 3 C, Zr shares edges with 1 Zr and 2 V, and corners with 1 Zr (Zr–C–Zr 180°) and 8 V. Through its 3 C, each V shares edges with 1 Zr and 2 V, and corners with 4 Zr and 5 V (V–C–V 95 to 180°). That count leaves out Zn.", "The formation energy is relative to ω-Zr (lower in r²SCAN than its usual form), bcc V, hcp Zn and graphite.", "The V₂C in the mixture lies 9 meV per atom below a measured form, which is in space group Pbcn (COD 1533881).", "The relaxed crystal is itself among the listed phases, one from OQMD.", "The magnetic order is undecided, since a rougher run with opposed spins, which are slight within the atomic spheres, ended near or below parallel spins and wasn't followed up. DFT often gives a metal weak moments that the real one lacks, so this one's may not be real."]}, "run_times": {"relaxation_and_ground_state": ["The learned potential PET-OMat, first guess at the structure, which DFT may not use (24 atoms): 9 s on 4 vCPUs (AMD EPYC).", "r²SCAN single point, 14 runs: from 15 s (24 atoms, 120 k-points, light settings) to 2.5 min (24 atoms, 300 k-points, spin-polarised) on 16 vCPUs (Intel Xeon), summing to 14 min.", "r²SCAN relaxation, 3 runs (24 atoms): from 36 s (144 k-points, 4 steps) to 74 s (144 k-points, spin-polarised, 5 steps) on 16 vCPUs (Intel Xeon), summing to 2.6 min.", "r²SCAN single point with band energies (24 atoms, 300 k-points, bands at 234 k-points, spin-polarised): 2.7 min on 16 vCPUs (Intel Xeon).", "Together these used 5.2 vCPU-hours."]}}